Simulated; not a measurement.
{"title": "Selective deposition: HfCl₄ [hafnium tetrachloride] on a layer of the inhibitor benzotriazole on bare Ru(0001)", "layer": {"each_molecule_binds_by": "benzotriazole → C₆H₅N₃*", "molecules_in_the_full_cell": 3, "molecules_per_nm2": 1.9, "note": "The layer is taken as given here, whether or not it would form and last at a process's temperature."}, "notation": "A star marks what is bound to the surface, and an inhibitor's group is written as its formula in square brackets.", "series": [{"series": "Selective deposition: HfCl₄ [hafnium tetrachloride] on a layer of benzotriazole on each surface", "what_changes": "the surface"}, {"series": "Selective deposition: each precursor on a layer of benzotriazole on bare Ru(0001)", "what_changes": "the precursor"}, {"series": "Selective deposition: HfCl₄ [hafnium tetrachloride] on a layer of each inhibitor on bare Ru(0001)", "what_changes": "the inhibitor"}], "method": {"slab": "The slab was cut from the bulk crystal, with 4 atomic layers. The lowest 2 are held at the bulk's places. Its pattern was then repeated in a wider cell. Learned potentials proposed the layer's packing. For this record DFT relaxed all but the 50 held atoms of the slab's 142 (Ru₁₀₀C₁₈H₁₅N₉), in a periodic cell of 13.49 by 13.49 Å at 120° (1.57 nm²) that is 25 Å high. Those atoms and that height are the full layer's.", "dft": "Plane-wave PAW DFT, with a cutoff of 510 eV (around which the plane waves fade out), a 2×2 mesh of k-points shifted from Γ by 0.5 and 0.5 of a step, Gaussian smearing of 0.2 eV and a dipole correction. Each gas is one molecule in a box, at the same cutoff. Structures were converged on r²SCAN+rVV10's own forces, to 0.05 eV/Å, or at worst 0.1, unless a doubt says otherwise, by our optimiser, in which a learned potential only chooses the next point. Each energy is then a single point with a search for lower electronic states, magnetic ones included. The values in optB88-vdW and rev-vdW-DF2 are such single points on r²SCAN+rVV10's structures, and not those methods' own minima or saddles.", "search": "The structures were proposed by the potential PET-MAD (PET-MAD-S 1.6, learned from r²SCAN without spin), with D3(BJ) added. For binding, the whole precursor was dropped on the layer from up to 32 starts, and the lowest were briefly annealed with the layer. A reaction's own start counts as bound too, unless the potential's way in to it has a hump that would hinder it. A lower start behind such a hump is noted, or listed as a reaction if it binds by over 1.8 eV. Each search's energies count from the lowest, in DFT, of a few forms of the layer alone, among them any lower one that it had itself made. These reactions were searched, unless a note says otherwise: the sort that is fastest on the clean face and up to two others, at the roomiest places that the layer leaves, and the likeliest of a few sorts of attack on the inhibitor. For each, the precursor was lowered into the layer from up to 32 starts, held with its bonds half made, and annealed. The lowest structures were climbed to saddles, or scanned along those bonds. Where the top was low, the precursor was also drawn back out by stages, to look for a higher point on its way in. DFT then converged the best path's top and its products, but didn't follow the path between them. A saddle has a negative curvature in DFT along the reacting bonds, and may have soft unstable motions besides. Where none was reached, the top is a structure that springs held, without the springs' energy, which can lie above or below the true saddle. Where the way in has a top too, the values are for the one whose free energy at 500 K is estimated to be higher, and each rate takes whichever is higher by its own method and temperature. A second learned potential also annealed some of the best structures, and its structure is used where DFT found that clearly lower. A lower pose or path, or another reaction altogether, may exist.", "states": "All of these are r²SCAN+rVV10's, unless a key names another method. An atom's number is its place in the cell, and a bonded neighbour is any atom within about 1.3 times the sum of the covalent radii, which at a saddle can be a mere contact. Energies count from the surface before the step, with any arriving gas far away. The dipole is the whole cell's, and is positive where its positive end is on top. The room above a site is the mean distance to the inhibitors' nearest heavy atom from points 1.5, 3 and 4.5 Å above it, each counted up to 6 Å. Positions are those of the precursor and the atoms that hold it, with the vacuum along +z.", "rates": "Rates are by transition-state theory, from each named method's energies on r²SCAN+rVV10's structures, with a value for each temperature. The spread is the range of the methods' logarithms. rev-vdW-DF2 and optB88-vdW are close kin, so their agreement shows little. Gases are ideal, with their translation, rigid rotation, symmetry number and spin. Vibrations from the clean face are r²SCAN+rVV10's harmonic ones for the same sort of state without the inhibitor, so they leave out any entropy that crowding takes. Estimated vibrations come from a rule of ours, which turns a gas's rigid motions into soft vibrations and is fitted to calculated ones, so their prefactors are only typical ones. On 919 calculated states, most of them outside that fit, it misses the free energy's thermal part by 12% on average (about 13-fold in a rate at 280 °C), and by far more with bulky ligands, so it's shifted to match a like calculated state where there is one. Every site is taken to cover 0.2 nm², to match the calculated one, to ignore its neighbours and to trap each molecule that strikes it while it's empty. Desorption follows from that by detailed balance. “At once” marks a constant over kT/h, about 10¹³ s⁻¹, where this theory fails and no spread is given. A reaction's rate is how fast an unreacted site is converted for good, if that were its only reaction. A product can fall back until its by-product leaves, or until a further step uses it up, which is assumed to take a second. Only the time that a site spends unreacted is counted, so a rate can exceed that step's. The rate includes the wait for a molecule, so it can't exceed the collisions, and methods that all reach that limit may still differ on the barrier. Tunnelling, other conformers and a weakly bound molecule's free gliding are left out, so the spread isn't the whole error. These are single steps on an ideal face, and not rates of growth."}, "known_errors": ["This method's transition states missed our check against measurements: r²SCAN+rVV10 put 18 of 19, mostly of small molecules on silicon and metals, lower against the gas than experiments do, and was off by 0.38 eV on average (76% of their mean size, or 3.7 decades in a rate at 250 °C), and rev-vdW-DF2 by 0.30 eV (59%). A second check judged r²SCAN+rVV10's mean errors by pass marks that we fixed beforehand. Its measurements are mostly of small molecules, and its desorptions mostly of weakly bound ones, near 200 K. The 55 free-energy barriers to desorption from metals were 22% off, mostly too high, which passes, but is no better than guessing one value for all (rev-vdW-DF2 was 30% off, mostly too low, and misses). Without Au and Ag r²SCAN+rVV10's error is 32%, which would miss. The 31 on bare oxides and graphite were 18% off, which passes (rev-vdW-DF2 was 29% off, and misses). The 20 prefactors of desorption were 1.5 decades off, mostly too high, which only just passes, but is no better than guessing one value for all. The 16 free-energy barriers to a first reaction on metals were 26% off, mostly too low, which misses (rev-vdW-DF2 was 26% off, mostly too low, and misses). The 14 free-energy barriers to a layer's decomposition on metals were 51% off, mostly too high, which misses, and is no better than guessing one value for all (rev-vdW-DF2 was 50% off, and misses). The worst was four times too high, in a perfect layer that left its fragments no free site, and 3 more layers gave no value. The 10 chances that a precursor reacts at a collision were 4.2 decades off, too high in 8, which misses, and is no better than guessing one value for all (rev-vdW-DF2 was 4.0 decades off, too high in 8, and misses). About half of those references are our estimates from the dose that saturates a face, whereas the calculation is for its best site. The 12 chances that H₂ or CH₄ reacts at a collision with a metal were 1.6 decades off, too high in 12, which passes (rev-vdW-DF2 was 1.0 decades off, too high in 10, and passes). The 43 full layers' densities were 27% off, which misses. On metals the outcome was right for 42 of 43 molecules that react on heating, and 18 of 27 that leave whole, which misses. Another 5 of its slowest cases hadn't ended. No rate was checked for a precursor of Mo, Ru or Hf, on a native oxide, or for any precursor on a layer.", "The layer is one packing in a small periodic cell, on an ideal slab, and a missing molecule repeats in every cell. A real layer has a range of gaps, and boundaries and dirt, and can spread aside to make room. A co-reactant can also change it, as by hydrolysing a silane's remaining ligands. So these numbers don't say whether a real film grows. No barrier in a layer has been checked against a measurement.", "Forty cases on layers were searched again, from another seed and with twice the effort. In r²SCAN+rVV10, 76 bound states moved by 0.06 eV on average (5% of the binding), and three were lower by 0.2 to 0.9 eV. 126 reactions' tops moved by 0.15 eV (13% of their mean distance from the gas's level): 12 were lower by 0.2 to 1.3 eV, and 14 higher by 0.2 to 1.0. So the fastest rate at 250 °C moved over a hundredfold on 17 of 75 faces. Both searches share their potentials and their rules for sites, and can miss the same path.", "Outside the rates, energies are electronic ones, extrapolated to no smearing, with no zero-point, thermal or entropy terms and no spin–orbit coupling. They hold for this slab and coverage, and the slab's size wasn't varied for this case.", "These are calculated steps on ideal slabs, and no forecast of whether or where a film grows, even where the methods agree. A rule that we built on such steps called 22 of 50 published cases of selective deposition rightly (44%), where always saying “no selectivity” gets 25."], "on_the_full_layer": {"the_layer_alone": {"room_above_the_roomiest_site_Å": 3.6, "work_function_eV": 3.74, "dipole_e_Å": 1.2}, "binding": {"value": {"quantity": "adsorption energy of the whole precursor, which is negative where it binds", "eV": {"r²SCAN+rVV10": -2.61, "optB88-vdW": -2.3, "rev-vdW-DF2": -2.22}, "agreement": "The slab's 3 methods with dispersion agree on the sign, and span 0.39 eV, or 15% of r²SCAN+rVV10's value."}, "held_by": "bonding of its Hf to an inhibitor's N, bonding of its Hf to the face's Ru, bonding of its Cl to the face's Ru and hydrogen bonding of its Cl to an inhibitor's H", "shortest_distances_Å": {"its Hf to the face's Ru": 2.94, "its Hf to an inhibitor's N": 2.05}, "height_of_its_Hf_above_the_undisturbed_layer's_highest_heavy_atom_Å": -0.8, "bader_charge_of_the_bound_molecule_e": -0.24}, "reactions": [{"sort": "scission of its Hf–Cl bond", "equation": "HfCl₄ → HfCl₃* + Cl*", "outcome": "DFT converged a saddle, which in the learned potential leads from the whole precursor to the products. On the way in between the inhibitors, the potential found no hump that lay above both its own top of the reaction and a level 1.1 eV under the gas.", "values": [{"quantity": "energy of the saddle, from the layer and the gas apart", "eV": {"r²SCAN+rVV10": -2.33, "optB88-vdW": -2.12, "rev-vdW-DF2": -2.01}, "agreement": "The slab's 3 methods with dispersion agree on the sign, and span 0.32 eV, or 14% of r²SCAN+rVV10's value."}, {"quantity": "barrier, from the bound precursor to the saddle", "eV": {"r²SCAN+rVV10": 0.28, "optB88-vdW": 0.18, "rev-vdW-DF2": 0.21}, "agreement": "The slab's 3 methods with dispersion span 0.10 eV, or 36% of r²SCAN+rVV10's value."}, {"quantity": "that top less the same reaction's on the clean face, each from its own reactants apart, in its own cell and at its own best site, which needn't be the same one", "eV": {"r²SCAN+rVV10": 0.49, "optB88-vdW": 0.13, "rev-vdW-DF2": 0.31}, "agreement": "The slab's 3 methods with dispersion agree on the sign, and span 0.36 eV, or 73% of r²SCAN+rVV10's value."}, {"quantity": "reaction energy with all the products on the surface, from the layer and the gas apart", "eV": {"r²SCAN+rVV10": -2.43, "optB88-vdW": -2.17, "rev-vdW-DF2": -2.09}, "agreement": "The slab's 3 methods with dispersion agree on the sign, and span 0.34 eV, or 14% of r²SCAN+rVV10's value."}], "states": [{"state": "the reaction's top", "energy_eV": -2.33, "lengths_Å": {"Hf143–Cl144": 3.31, "Cl144–Ru76": 2.42}, "height_of_its_Hf_above_the_undisturbed_layer's_highest_heavy_atom_Å": -1.0, "bonded_neighbours_Å": {"Ru76": "Cl144 2.42, 9 Ru at 2.56 to 2.70", "Hf143": "N106 2.08, Cl145 2.37, Cl147 2.39, Cl146 2.66, Ru96 2.78, Ru92 3.02, Ru97 3.07", "Cl144": "Ru76 2.42, Ru80 2.44, Ru85 2.81"}, "bader_charges_e": {"Ru76": 0.13, "Hf143": 2.23, "Cl144": -0.51}, "work_function_eV": 4.38, "dipole_e_Å": 0.63}, {"state": "the products on the surface", "energy_eV": -2.43, "lengths_Å": {"Hf143–Cl144": 3.82, "Cl144–Ru76": 2.45}, "height_of_its_Hf_above_the_undisturbed_layer's_highest_heavy_atom_Å": -1.0, "bonded_neighbours_Å": {"Ru76": "Cl144 2.45, 9 Ru at 2.56 to 2.71", "Hf143": "N106 2.07, Cl145 2.37, Cl147 2.38, Cl146 2.65, Ru96 2.75, Ru92 2.93, Ru97 3.10", "Cl144": "Ru80 2.41, Ru85 2.44, Ru76 2.45"}, "bader_charges_e": {"Ru76": 0.12, "Hf143": 2.22, "Cl144": -0.45}, "work_function_eV": 4.36, "dipole_e_Å": 0.65}], "positions_Å": {"the reaction's top": "Ru76 12.17 0.77 12.26; Ru80 14.81 0.78 12.29; Ru85 13.55 3.08 12.39; Ru92 12.09 -3.83 12.43; Ru96 13.51 -1.57 12.26; Ru97 10.85 -1.48 12.54; Ru100 16.16 -1.57 12.35; N106 10.99 -2.90 14.04; Hf143 12.75 -2.16 14.86; Cl144 13.45 1.03 14.30; Cl145 13.08 -3.93 16.40; Cl146 15.38 -1.84 14.78; Cl147 11.78 -0.72 16.50"}}], "not_searched": ["No further reaction was searched, since in the learned potential the precursor reacts freely with the face itself."], "rates": {"celsius": [150, 250, 350], "gas_pressure_Pa": 10, "log10_collisions_with_a_site_per_second": [4.2, 4.1, 4.1], "the_whole_molecule": {"vibrations": "estimated", "entropy_of_adsorption_J_per_mol_K_at_250_C_and_1_bar": -186, "desorption": {"log10_prefactor_per_second_at_250_C": 17.6, "arrhenius_activation_energy_eV_at_250_C": {"r²SCAN+rVV10": 2.55, "rev-vdW-DF2": 2.16, "optB88-vdW": 2.24}, "log10_rate_constant_per_second": {"r²SCAN+rVV10": [-12.8, -7.0, -3.0], "rev-vdW-DF2": [-8.1, -3.2, 0.1], "optB88-vdW": [-9.1, -4.0, -0.5], "spread": [4.7, 3.8, 3.1]}}, "log10_share_of_sites_taken_if_it_did_not_react": {"r²SCAN+rVV10": [0.0, 0.0, 0.0], "rev-vdW-DF2": [0.0, 0.0, 0.0], "optB88-vdW": [0.0, 0.0, 0.0], "spread": [0.0, 0.0, 0.0]}}, "reactions": [{"equation": "HfCl₄ → HfCl₃* + Cl*", "note": "By r²SCAN+rVV10 at 150 °C its product mostly falls back, so its rate rests on the assumed further step, and would be higher if that is quicker.", "vibrations": "from the clean face and estimated", "over_its_transition_state_from_the_bound_molecule": {"log10_prefactor_per_second_at_250_C": 13.1, "arrhenius_activation_energy_eV_at_250_C": {"r²SCAN+rVV10": 0.33, "rev-vdW-DF2": 0.26, "optB88-vdW": 0.23}, "log10_rate_constant_per_second": {"r²SCAN+rVV10": [9.2, 10.0, 10.5], "rev-vdW-DF2": [10.1, 10.6, 11.0], "optB88-vdW": [10.4, 10.9, 11.3], "spread": [1.2, 0.9, 0.8]}}, "log10_reverse_rate_constant_per_second": {"r²SCAN+rVV10": [11.3, 11.5, 11.7], "rev-vdW-DF2": [11.6, 11.7, 11.9], "optB88-vdW": [11.8, 12.0, 12.1], "spread": [0.5, 0.5, 0.4]}, "log10_rate_of_first_reaching_its_product_per_site_per_second": {"r²SCAN+rVV10": [4.2, 4.1, 4.1], "rev-vdW-DF2": [4.2, 4.1, 4.1], "optB88-vdW": [4.2, 4.1, 4.1], "spread": [0.0, 0.0, 0.0]}, "log10_rate_per_site_per_second": {"r²SCAN+rVV10": [-2.1, -1.6, -1.2], "rev-vdW-DF2": [-1.5, -1.1, -0.8], "optB88-vdW": [-1.4, -1.1, -0.8], "spread": [0.7, 0.5, 0.4]}}]}}, "on_the_layer_with_one_molecule_missing": {"the_layer_alone": {"room_above_the_roomiest_site_Å": 4.6, "work_function_eV": 4.04, "dipole_e_Å": 0.96}, "binding": {"value": {"quantity": "adsorption energy of the whole precursor, which is negative where it binds", "eV": {"r²SCAN+rVV10": -3.1, "optB88-vdW": -2.67, "rev-vdW-DF2": -2.63}, "agreement": "The slab's 3 methods with dispersion agree on the sign, and span 0.47 eV, or 15% of r²SCAN+rVV10's value."}, "held_by": "bonding of its Hf to the face's Ru, bonding of its Hf to an inhibitor's N and bonding of its Cl to the face's Ru", "shortest_distances_Å": {"its Cl to the face's Ru": 2.5, "its Hf to an inhibitor's N": 2.14, "its Hf to the face's Ru": 2.63}, "height_of_its_Hf_above_the_undisturbed_layer's_highest_heavy_atom_Å": 0.2, "bader_charge_of_the_bound_molecule_e": -0.22}, "reactions": [{"sort": "scission of its Hf–Cl bond", "equation": "HfCl₄ → HfCl₃* + Cl*", "outcome": "DFT converged a saddle, which in the learned potential leads from the whole precursor to the products. On the way in between the inhibitors, the potential found no hump that lay above both its own top of the reaction and a level 1.1 eV under the gas.", "values": [{"quantity": "energy of the saddle, from the layer and the gas apart", "eV": {"r²SCAN+rVV10": -3.03, "optB88-vdW": -2.59, "rev-vdW-DF2": -2.57}, "agreement": "The slab's 3 methods with dispersion agree on the sign, and span 0.46 eV, or 15% of r²SCAN+rVV10's value."}, {"quantity": "barrier, from the bound precursor to the saddle", "eV": {"r²SCAN+rVV10": 0.07, "optB88-vdW": 0.08, "rev-vdW-DF2": 0.06}, "agreement": "The slab's 3 methods with dispersion span 0.02 eV, about a value near zero."}, {"quantity": "that top less the same reaction's on the clean face, each from its own reactants apart, in its own cell and at its own best site, which needn't be the same one", "eV": {"r²SCAN+rVV10": -0.21, "optB88-vdW": -0.34, "rev-vdW-DF2": -0.25}, "agreement": "The slab's 3 methods with dispersion agree on the sign, and span 0.13 eV, or 62% of r²SCAN+rVV10's value."}, {"quantity": "reaction energy with all the products on the surface, from the layer and the gas apart", "eV": {"r²SCAN+rVV10": -3.07, "optB88-vdW": -2.61, "rev-vdW-DF2": -2.61}, "agreement": "The slab's 3 methods with dispersion agree on the sign, and span 0.46 eV, or 15% of r²SCAN+rVV10's value."}], "states": [{"state": "the reaction's top", "energy_eV": -3.03, "lengths_Å": {"Hf129–Cl131": 3.16, "Cl131–Ru76": 2.53}, "height_of_its_Hf_above_the_undisturbed_layer's_highest_heavy_atom_Å": 0.1, "bonded_neighbours_Å": {"Ru76": "Cl131 2.53, 9 Ru at 2.55 to 2.71", "Hf129": "N120 2.15, Cl132 2.36, Cl133 2.40, Cl130 2.54, Cl131 3.16, Ru85 2.59, Ru84 3.05, Ru89 3.25", "Cl131": "Ru80 2.48, Ru76 2.53, Ru96 2.74, Hf129 3.16"}, "bader_charges_e": {"Ru76": 0.11, "Hf129": 2.22, "Cl131": -0.56}, "work_function_eV": 4.47, "dipole_e_Å": 0.56}, {"state": "the products on the surface", "energy_eV": -3.07, "lengths_Å": {"Hf129–Cl131": 3.59, "Cl131–Ru76": 2.53}, "height_of_its_Hf_above_the_undisturbed_layer's_highest_heavy_atom_Å": 0.1, "bonded_neighbours_Å": {"Ru76": "Cl131 2.53, 9 Ru at 2.55 to 2.71", "Hf129": "N120 2.15, Cl132 2.36, Cl133 2.38, Cl130 2.53, Ru85 2.58, Ru84 3.01, Ru89 3.16", "Cl131": "Ru96 2.48, Ru80 2.51, Ru76 2.53"}, "bader_charges_e": {"Ru76": 0.11, "Hf129": 2.19, "Cl131": -0.53}, "work_function_eV": 4.42, "dipole_e_Å": 0.6}], "positions_Å": {"the reaction's top": "Ru76 12.19 0.79 12.28; Ru80 14.84 0.76 12.31; Ru84 16.25 3.08 12.37; Ru89 14.89 5.46 12.37; Ru96 13.55 -1.55 12.30; Hf129 14.34 3.29 14.74; Cl130 16.74 2.48 14.76; Cl131 13.53 0.26 14.36; Cl132 13.58 2.70 16.89; Cl133 15.17 5.54 14.90"}}, {"sort": "the reaction of a pose as DFT relaxed it", "equation": "HfCl₄ → its products* (Hf–Cl parted)", "outcome": "A pose that the learned potential had reached from the gas, with springs keeping the precursor whole, reacted as DFT relaxed it. No barrier before that pose was searched for.", "values": [{"quantity": "reaction energy with all the products on the surface, from the layer and the gas apart", "eV": {"r²SCAN+rVV10": -3.0, "optB88-vdW": -2.37, "rev-vdW-DF2": -2.42}, "agreement": "The slab's 3 methods with dispersion agree on the sign, and span 0.63 eV, or 21% of r²SCAN+rVV10's value."}], "states": [{"state": "the products on the surface", "energy_eV": -3.0, "height_of_its_Hf_above_the_undisturbed_layer's_highest_heavy_atom_Å": 0.1, "bonded_neighbours_Å": {"Hf129": "Cl132 2.34, Cl133 2.41, Cl131 2.43, Ru80 2.47, Ru79 3.05, Ru100 3.18"}, "bader_charges_e": {"Hf129": 2.04}, "work_function_eV": 4.2, "dipole_e_Å": 0.79}]}], "not_searched": ["No further reaction was searched, since in the learned potential the precursor reacts freely with the face itself."], "rates": {"celsius": [150, 250, 350], "gas_pressure_Pa": 10, "log10_collisions_with_a_site_per_second": [4.2, 4.1, 4.1], "the_whole_molecule": {"vibrations": "estimated", "entropy_of_adsorption_J_per_mol_K_at_250_C_and_1_bar": -186, "desorption": {"log10_prefactor_per_second_at_250_C": 17.6, "arrhenius_activation_energy_eV_at_250_C": {"r²SCAN+rVV10": 3.04, "rev-vdW-DF2": 2.57, "optB88-vdW": 2.61}, "log10_rate_constant_per_second": {"r²SCAN+rVV10": [-18.6, -11.7, -7.0], "rev-vdW-DF2": [-13.0, -7.2, -3.2], "optB88-vdW": [-13.5, -7.5, -3.5], "spread": [5.6, 4.5, 3.8]}}, "log10_share_of_sites_taken_if_it_did_not_react": {"r²SCAN+rVV10": [0.0, 0.0, 0.0], "rev-vdW-DF2": [0.0, 0.0, 0.0], "optB88-vdW": [0.0, 0.0, 0.0], "spread": [0.0, 0.0, 0.0]}}, "reactions": [{"equation": "HfCl₄ → HfCl₃* + Cl*", "note": "By r²SCAN+rVV10 at 150 °C its product mostly falls back, so its rate rests on the assumed further step, and would be higher if that is quicker, as when its parts move apart on the metal or one of them desorbs.", "vibrations": "from the clean face and estimated", "over_its_transition_state_from_the_bound_molecule": {"log10_prefactor_per_second_at_250_C": 13.1, "arrhenius_activation_energy_eV_at_250_C": {"r²SCAN+rVV10": 0.12, "rev-vdW-DF2": 0.1, "optB88-vdW": 0.13}, "log10_rate_constant_per_second": {"r²SCAN+rVV10": [11.7, 12.0, 12.2], "rev-vdW-DF2": [11.9, 12.1, 12.3], "optB88-vdW": [11.6, 11.9, 12.1], "spread": [0.3, 0.2, 0.2]}}, "log10_reverse_rate_constant_per_second": {"r²SCAN+rVV10": [12.1, 12.2, 12.2], "rev-vdW-DF2": [12.1, 12.2, 12.2], "optB88-vdW": [12.3, 12.3, 12.3], "spread": [0.2, 0.1, 0.1]}, "log10_rate_of_first_reaching_its_product_per_site_per_second": {"r²SCAN+rVV10": [4.2, 4.1, 4.1], "rev-vdW-DF2": [4.2, 4.1, 4.1], "optB88-vdW": [4.2, 4.1, 4.1], "spread": [0.0, 0.0, 0.0]}, "log10_rate_per_site_per_second_if_it_were_the_only_reaction": {"r²SCAN+rVV10": [-0.4, -0.2, 0.0], "rev-vdW-DF2": [-0.2, 0.0, 0.1], "optB88-vdW": [-0.7, -0.4, -0.3], "spread": [0.5, 0.4, 0.4]}}, {"equation": "HfCl₄ → its products* (Hf–Cl parted)", "note": "No barrier was found on the path to its product. By r²SCAN+rVV10 at 150 °C its product mostly falls back, so its rate rests on the assumed further step, and would be higher if that is quicker.", "vibrations": "estimated", "log10_rate_per_site_per_second_if_it_were_the_only_reaction": {"r²SCAN+rVV10": [-1.1, -0.8, -0.6], "rev-vdW-DF2": [-2.4, -1.9, -1.5], "optB88-vdW": [-3.5, -2.7, -2.2], "spread": [2.4, 1.9, 1.6]}}]}}, "run_times": ["annealing of the layer with the learned potential PET-MAD and D3(BJ), 2 runs (128 to 142 atoms): 320 to 391 s each on 16 vCPUs (AMD EPYC).", "search for the precursor's poses on the layer with the learned potential PET-MAD and D3(BJ), 2 runs (133 to 147 atoms): 855 to 875 s each on 16 vCPUs (AMD EPYC).", "search for the precursor's reaction in the layer with the learned potential PET-MAD and D3(BJ), 2 runs (133 to 147 atoms): 2,456 to 3,442 s each on 16 vCPUs (AMD EPYC).", "r²SCAN+rVV10 relaxation of a molecule in the DFT code, with the learned potential PET-MAD choosing the steps (5 atoms): 25 s on 8 vCPUs (AMD EPYC).", "r²SCAN+rVV10 single point of a molecule in the DFT code, with a search for lower electronic states (5 atoms): 30 s on 8 vCPUs (AMD EPYC).", "r²SCAN+rVV10 relaxation, with the learned potential PET-MAD choosing the steps, 9 runs (128 to 147 atoms): 68 to 689 s each on 16 vCPUs (AMD EPYC, Intel Xeon).", "anneals by molecular dynamics, and relaxations with a learned potential, and not DFT, 6 runs (133 to 147 atoms): 117 to 236 s each on one shared H100.", "r²SCAN+rVV10 single point, with a search for lower electronic states, 10 runs (128 to 147 atoms): 1,200 to 5,312 s each on 16 vCPUs (AMD EPYC, Intel Xeon).", "r²SCAN+rVV10 search for a saddle in the DFT code, with the learned potential PET-MAD choosing the steps, 3 runs (133 to 147 atoms): 357 to 746 s each on 16 vCPUs (AMD EPYC, Intel Xeon).", "rev-vdW-DF2 single point, with a search for lower electronic states, 10 runs (128 to 147 atoms): 554 to 2,308 s each on 16 vCPUs (AMD EPYC, Intel Xeon).", "optB88-vdW single point, with a search for lower electronic states, 10 runs (128 to 147 atoms): 545 to 1,690 s each on 16 vCPUs (AMD EPYC, Intel Xeon).", "rev-vdW-DF2 single point of a molecule in the DFT code, with a search for lower electronic states (5 atoms): 24 s on 8 vCPUs (AMD EPYC).", "optB88-vdW single point of a molecule in the DFT code, with a search for lower electronic states (5 atoms): 24 s on 8 vCPUs (AMD EPYC)."]}